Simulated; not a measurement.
{"material": "amorphous Hf₉₄Mg₆ oxide", "nominal_atomic_percent": {"Hf": 31.97, "Mg": 2.04, "O": 65.99}, "how_its_cells_were_made": "The learned potential PET-MAD-S 1.6 cooled 6 melts of about 100 atoms (starting temperature 4200 to 4500 K) at 93 to 300 K/ps, with its pressure corrected to DFT's, to 45% of their starting temperature, and then to 300 K in a few ps. VASP, in r²SCAN+rVV10 without spin, then relaxed each glass's atoms and volume at 0 K. Springs kept the hot anions from pairing. So fast a quench leaves more disorder than a real glass has, and the composition may really crystallise or unmix.", "cell": "Number 3 of 6. One cell's values scatter about the glass's.", "atoms_in_the_cell": {"Hf": 32, "Mg": 2, "O": 66}, "structure": {"method": "A learned potential's quench, last relaxed in r²SCAN+rVV10 by our DFT code.", "cubic_cell_side_angstrom": 10.834, "positions_angstrom": {"Hf": [[2.19, 8.52, 3.31], [7.42, 0.29, 9.37], [0.14, 2.97, 2.03], [10.51, 3.25, 9.12], [1.89, 8.24, 0.05], [1.11, 0.53, 0.16], [2.09, 2.42, 6.8], [8.8, 5.61, 3.31], [7.42, 8.33, 1.12], [5.18, 1.54, 7.16], [4.94, 4.7, 7.04], [5.99, 9.29, 6.64], [10.41, 8.65, 5.31], [3.72, 2.48, 0.78], [2.33, 5.41, 8.85], [4.39, 1.01, 3.95], [7.99, 3.37, 7.32], [6.59, 3.98, 4.33], [3.39, 10.35, 8.86], [10.22, 3.23, 5.21], [6.89, 1.93, 1.89], [7.99, 6.94, 7.32], [2.94, 7.49, 6.38], [4.57, 9.64, 1.48], [9.53, 5.8, 10.44], [5.0, 6.9, 3.63], [5.1, 7.44, 9.58], [10.49, 8.51, 8.63], [9.61, 0.0, 3.0], [2.84, 5.65, 1.43], [9.45, 0.44, 6.94], [3.04, 4.1, 4.1]], "Mg": [[6.98, 3.32, 10.17], [10.34, 7.86, 2.06]], "O": [[9.05, 9.24, 1.73], [1.54, 3.64, 8.27], [5.2, 0.11, 5.64], [7.41, 10.79, 7.22], [3.12, 0.75, 7.37], [9.02, 1.85, 8.46], [7.77, 0.47, 2.81], [5.59, 3.12, 0.66], [9.13, 10.01, 9.01], [1.44, 9.74, 9.53], [3.65, 9.96, 3.43], [6.56, 9.75, 0.05], [6.35, 6.91, 0.1], [4.85, 7.86, 5.46], [6.48, 8.02, 8.24], [8.64, 2.06, 5.87], [4.04, 3.13, 7.79], [1.74, 2.08, 1.23], [10.17, 3.79, 0.41], [1.75, 4.39, 2.52], [6.56, 2.31, 8.54], [1.44, 3.71, 5.28], [3.99, 9.0, 10.42], [10.78, 7.83, 10.62], [5.37, 10.81, 8.57], [7.51, 8.24, 5.92], [0.31, 9.3, 3.32], [3.03, 6.67, 10.45], [1.63, 8.57, 5.35], [4.0, 8.71, 7.7], [3.78, 7.7, 2.04], [2.98, 4.21, 10.81], [3.62, 2.33, 5.34], [0.3, 1.65, 6.45], [10.37, 0.93, 1.3], [8.84, 7.19, 9.16], [9.76, 7.18, 3.99], [4.84, 4.95, 4.98], [0.59, 1.54, 9.45], [10.47, 1.82, 3.68], [8.46, 4.37, 9.4], [5.97, 2.18, 3.77], [4.57, 5.73, 8.75], [2.18, 9.76, 1.34], [0.0, 9.76, 7.06], [6.91, 5.26, 7.33], [3.52, 2.56, 2.87], [1.7, 7.3, 8.16], [9.92, 4.02, 7.21], [4.33, 5.17, 2.59], [7.67, 1.57, 0.05], [9.38, 10.32, 5.02], [5.01, 0.74, 1.84], [0.4, 5.36, 9.58], [6.8, 6.0, 3.6], [3.28, 0.87, 10.41], [9.93, 7.4, 6.9], [2.91, 6.71, 4.26], [8.89, 6.51, 1.43], [6.04, 8.57, 2.52], [8.38, 4.52, 5.15], [10.29, 4.34, 3.43], [7.72, 3.67, 2.6], [6.18, 3.12, 6.2], [3.03, 5.51, 6.81], [1.36, 7.17, 1.83]]}}, "density": {"method": "The volume that VASP's r²SCAN+rVV10 gave after the learned potential's quench.", "known_error": "It was 4% from the measured density (root mean square) in 45 oxide glasses and dense films.", "g_per_cm3": 8.9}, "thermal_conductivity": {"method": "Calculated by the harmonic theory of Allen and Feldman, in r²SCAN+rVV10 without spin, by our plane-wave PAW DFT code. That relaxed the cell's atoms again at its volume, to 0.003 eV/Å, and found its force constants by perturbation theory, at 500 eV and Γ. They were interpolated to 4×4×4 wavevectors, with the long-ranged forces of the Born charges. A mode's diffusivity sums its couplings to the others by the heat flux, and we gave that sum's delta function a Gaussian's standard deviation of 1.2 meV, which is four spacings of the lower half of the modes. The modes have Bose–Einstein statistics, and the structure is frozen at every temperature. Anharmonicity, the long free paths of sound waves, any electrons' heat and a film's interfaces are left out.", "known_error": "It usually reads low, and it failed its check on films. For about 55 bulk oxide glasses at room temperature, it gave a median 0.8 of the measured value, and 0.65 to 1.1 for eight in ten. About a quarter of those were measured as diffusivities, which we multiplied by our own heat capacities. For 19 oxide and nitride films the median was 0.8 too, but that range was 0.5 to 1.6, and it predicted the changes between one laboratory's films no better than assuming none. In–Zn and In–Ga–Zn oxides read 0.45 to 0.75, and no oxide of Hf or Zr could be checked. Other temperatures are nearly unchecked, and the cold values can be much lower still, as Si₃N₄'s was at 100 K.", "at_300_k_w_per_m_k": 0.77, "along_x_y_and_z_at_300_k_w_per_m_k": [0.784, 0.737, 0.79], "by_temperature_w_per_m_k": {"100 K": 0.375, "150 K": 0.518, "200 K": 0.629, "250 K": 0.711, "300 K": 0.77, "400 K": 0.845, "500 K": 0.886, "600 K": 0.911}}, "dielectric_response": {"method": "Perturbation theory in r²SCAN+rVV10 by our DFT code, on a shifted 2×2×2 mesh, with the ions' part from the harmonic modes at Γ. One soft mode can dominate that part in a cell.", "known_error": "These weren't themselves checked against measurements. In 356 oxide cells both constants were a median 2% above those of a method in VASP, whose static constant erred by about 25% against measured oxides. That one was 1.6 to 1.8 times too high for five of nine films with much La or Zr, and only 0.4 to 0.6 of the four highest measured constants, those of Nb₂O₅, SrTa₂O₆, LaLuO₃ and a bismuth borate.", "electronic_dielectric_constant": 4.16, "static_dielectric_constant": 17.1, "mean_born_charges_e": {"Hf": 4.87, "Mg": 2.09, "O": -2.42}}, "notes_on_the_results": {"remarks": ["1 of the 6 melts showed Bragg peaks at first, and ended amorphous only when cooled again, faster."]}, "run_times": ["r²SCAN+rVV10 relaxation, perturbation theory with a field and Allen–Feldman sums in our DFT code (100 atoms): 837 s on 16 vCPUs (AMD EPYC)."]}